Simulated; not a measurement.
{"series": "Responses to fields and strains: Fluorite oxides with 2 N on anion sites and 1 anion vacancy, in a cell of 32 formula units, as a (111) film at -2% strain", "what_changes": "the host", "about": "These values are gathered from the members' own records, and the series may have further members that aren't given here. A pair of members is compared in the methods that have both. The methods disagree on it if two put it in opposite orders, each by more than any stated margin, and it's otherwise too close to tell if one is within that margin. Signs are counted likewise. A percentage is null where the mean size is within the margin. Agreement between methods doesn't show that they're right.", "quantities": [{"quantity": "the polar phase's static permittivity normal to the film", "methods_and_checks": ["DFT, for one domain at 0 K, from structures that the learned potential PET-MAD proposed. Each functional has its own relaxations. Against measurements, the static permittivity of stress-free cells in r²SCAN+rVV10 had errors of −31 to +145% (8 values) in HfO2 and its alloys and −11 to +27% (6 values) in ZrO2 and its alloys."], "members": [{"member": "Hf0.5Zr0.5O2", "r²SCAN+rVV10": 23.1, "r²SCAN": 23.8, "PBEsol": 24.5, "LDA": 23.1}, {"member": "HfO2", "r²SCAN+rVV10": 21.3, "r²SCAN": 21.9, "PBEsol": 22.6, "LDA": 21.5}, {"member": "ZrO2", "r²SCAN+rVV10": 25.8, "r²SCAN": 26.6, "PBEsol": 27.1, "LDA": 25.3}], "agreement": {"margin": 0.3, "all methods": {"on_each_member's_sign": {"agree": 3, "disagree": 0}, "on_each_pair's_order": {"agree": 3, "disagree": 0}}, "r²SCAN against r²SCAN+rVV10": {"on_each_member's_sign": {"agree": 3, "disagree": 0}, "on_each_pair's_order": {"agree": 3, "disagree": 0}, "mean_difference": 0.7, "mean_absolute_difference_as_percent_of_the_mean_size": 3.0, "mean_absolute_difference_in_changes_between_members_as_percent_of_their_mean_size": 4.4}, "PBEsol against r²SCAN+rVV10": {"on_each_member's_sign": {"agree": 3, "disagree": 0}, "on_each_pair's_order": {"agree": 3, "disagree": 0}, "mean_difference": 1.33, "mean_absolute_difference_as_percent_of_the_mean_size": 5.7, "mean_absolute_difference_in_changes_between_members_as_percent_of_their_mean_size": 2.2}, "LDA against r²SCAN+rVV10": {"on_each_member's_sign": {"agree": 3, "disagree": 0}, "on_each_pair's_order": {"agree": 3, "disagree": 0}, "mean_difference": -0.1, "mean_absolute_difference_as_percent_of_the_mean_size": 1.0, "mean_absolute_difference_in_changes_between_members_as_percent_of_their_mean_size": 15.6}}}, {"quantity": "the polar phase's e33, in C/m²", "methods_and_checks": ["DFT, for one domain at 0 K, from structures that the learned potential PET-MAD proposed. Each functional has its own relaxations. Signs are for an axis along the polarisation, as counted from the fluorite structure. This quantity wasn't checked against measurements in HfO2 or ZrO2."], "members": [{"member": "Hf0.5Zr0.5O2", "r²SCAN+rVV10": -1.51, "r²SCAN": -1.31, "PBEsol": -1.44, "LDA": -1.67}, {"member": "HfO2", "r²SCAN+rVV10": -1.39, "r²SCAN": -1.22, "PBEsol": -1.34, "LDA": -1.52}, {"member": "ZrO2", "r²SCAN+rVV10": -1.67, "r²SCAN": -1.43, "PBEsol": -1.57, "LDA": -1.84}], "agreement": {"margin": 0.015, "all methods": {"on_each_member's_sign": {"agree": 3, "disagree": 0}, "on_each_pair's_order": {"agree": 3, "disagree": 0}}, "r²SCAN against r²SCAN+rVV10": {"on_each_member's_sign": {"agree": 3, "disagree": 0}, "on_each_pair's_order": {"agree": 3, "disagree": 0}, "mean_difference": 0.203, "mean_absolute_difference_as_percent_of_the_mean_size": 13.3, "mean_absolute_difference_in_changes_between_members_as_percent_of_their_mean_size": 25.0}, "PBEsol against r²SCAN+rVV10": {"on_each_member's_sign": {"agree": 3, "disagree": 0}, "on_each_pair's_order": {"agree": 3, "disagree": 0}, "mean_difference": 0.0733, "mean_absolute_difference_as_percent_of_the_mean_size": 4.8, "mean_absolute_difference_in_changes_between_members_as_percent_of_their_mean_size": 17.9}, "LDA against r²SCAN+rVV10": {"on_each_member's_sign": {"agree": 3, "disagree": 0}, "on_each_pair's_order": {"agree": 3, "disagree": 0}, "mean_difference": -0.153, "mean_absolute_difference_as_percent_of_the_mean_size": 10.1, "mean_absolute_difference_in_changes_between_members_as_percent_of_their_mean_size": 14.3}}}, {"quantity": "the polar phase's d33 with its plane clamped, in pm/V", "methods_and_checks": ["DFT, for one domain at 0 K, from structures that the learned potential PET-MAD proposed. Each functional has its own relaxations. Signs are for an axis along the polarisation, as counted from the fluorite structure. This quantity wasn't checked against measurements in HfO2 or ZrO2."], "members": [{"member": "Hf0.5Zr0.5O2", "r²SCAN+rVV10": -2.61, "r²SCAN": -2.84, "PBEsol": -2.58, "LDA": -2.24}, {"member": "HfO2", "r²SCAN+rVV10": -2.18, "r²SCAN": -2.41, "PBEsol": -2.21, "LDA": -1.87}, {"member": "ZrO2", "r²SCAN+rVV10": -3.36, "r²SCAN": -3.58, "PBEsol": -3.2, "LDA": -2.92}], "agreement": {"margin": 0.05, "all methods": {"on_each_member's_sign": {"agree": 3, "disagree": 0}, "on_each_pair's_order": {"agree": 3, "disagree": 0}}, "r²SCAN against r²SCAN+rVV10": {"on_each_member's_sign": {"agree": 3, "disagree": 0}, "on_each_pair's_order": {"agree": 3, "disagree": 0}, "mean_difference": -0.227, "mean_absolute_difference_as_percent_of_the_mean_size": 8.3, "mean_absolute_difference_in_changes_between_members_as_percent_of_their_mean_size": 0.8}, "PBEsol against r²SCAN+rVV10": {"on_each_member's_sign": {"agree": 3, "disagree": 0}, "on_each_pair's_order": {"agree": 3, "disagree": 0}, "mean_difference": 0.0533, "mean_absolute_difference_as_percent_of_the_mean_size": 2.7, "mean_absolute_difference_in_changes_between_members_as_percent_of_their_mean_size": 16.1}, "LDA against r²SCAN+rVV10": {"on_each_member's_sign": {"agree": 3, "disagree": 0}, "on_each_pair's_order": {"agree": 3, "disagree": 0}, "mean_difference": 0.373, "mean_absolute_difference_as_percent_of_the_mean_size": 13.7, "mean_absolute_difference_in_changes_between_members_as_percent_of_their_mean_size": 11.0}}}, {"quantity": "the tetragonal phase's static permittivity normal to the film, with its fourfold axis at about 55° to the film's normal", "methods_and_checks": ["DFT, for one domain at 0 K, from structures that the learned potential PET-MAD proposed. Each functional has its own relaxations. Against measurements, the static permittivity of stress-free cells in r²SCAN+rVV10 had errors of −31 to +145% (8 values) in HfO2 and its alloys and −11 to +27% (6 values) in ZrO2 and its alloys."], "members": [{"member": "Hf0.5Zr0.5O2", "note": "In every method the tetragonal cell has distorted with the cell's own period, and only 0 to 75% of the Hf and Zr that could have eight bonds keep them. That can halve its permittivity. The tetragonal phase's ions don't respond linearly to fields of ±1 MV/cm in r²SCAN+rVV10, so its linear values may hold only for much smaller ones.", "r²SCAN+rVV10": 49.7, "r²SCAN": 15.6, "PBEsol": 48.0, "LDA": 50.3}, {"member": "HfO2", "note": "In every method the tetragonal cell has distorted with the cell's own period, and only 29 to 64% of the Hf and Zr that could have eight bonds keep them. That can halve its permittivity.", "r²SCAN+rVV10": 33.1, "r²SCAN": 45.5, "PBEsol": 46.4, "LDA": 37.9}, {"member": "ZrO2", "note": "In r²SCAN and PBEsol the tetragonal cell has distorted with the cell's own period, and only 79% of the Hf and Zr that could have eight bonds keep them. That can halve its permittivity. The other methods are in a less distorted form.", "r²SCAN+rVV10": 68.2, "r²SCAN": 94.6, "PBEsol": 62.7, "LDA": 48.5}], "agreement": {"margin": 0.5, "all methods": {"on_each_member's_sign": {"agree": 3, "disagree": 0}, "on_each_pair's_order": {"agree": 1, "disagree": 2}}, "r²SCAN against r²SCAN+rVV10": {"on_each_member's_sign": {"agree": 3, "disagree": 0}, "on_each_pair's_order": {"agree": 2, "disagree": 1}, "mean_difference": 1.57, "mean_absolute_difference_as_percent_of_the_mean_size": 48.3, "mean_absolute_difference_in_changes_between_members_as_percent_of_their_mean_size": 172.4}, "PBEsol against r²SCAN+rVV10": {"on_each_member's_sign": {"agree": 3, "disagree": 0}, "on_each_pair's_order": {"agree": 3, "disagree": 0}, "mean_difference": 2.03, "mean_absolute_difference_as_percent_of_the_mean_size": 13.6, "mean_absolute_difference_in_changes_between_members_as_percent_of_their_mean_size": 53.6}, "LDA against r²SCAN+rVV10": {"on_each_member's_sign": {"agree": 3, "disagree": 0}, "on_each_pair's_order": {"agree": 2, "disagree": 1}, "mean_difference": -4.77, "mean_absolute_difference_as_percent_of_the_mean_size": 16.6, "mean_absolute_difference_in_changes_between_members_as_percent_of_their_mean_size": 69.8}}}, {"quantity": "the monoclinic phase's static permittivity normal to the film, with its long axis (when stress-free) at about 55° to the film's normal, its twofold axis at about 55° to the film's normal and the normal within its acute angle", "methods_and_checks": ["DFT, for one domain at 0 K, from structures that the learned potential PET-MAD proposed. Each functional has its own relaxations. Against measurements, the static permittivity of stress-free cells in r²SCAN+rVV10 had errors of −31 to +145% (8 values) in HfO2 and its alloys and −11 to +27% (6 values) in ZrO2 and its alloys."], "members": [{"member": "Hf0.5Zr0.5O2", "note": "In every method the monoclinic cell lies 34 to 41% of the way from the pure phase to the tetragonal phase, so its permittivity can be far from an undistorted one's.", "r²SCAN+rVV10": 20.5, "r²SCAN": 20.5, "PBEsol": 21.1, "LDA": 20.9}, {"member": "HfO2", "note": "In every method the monoclinic cell lies 26 to 29% of the way from the pure phase to the tetragonal phase, so its permittivity can be far from an undistorted one's.", "r²SCAN+rVV10": 20.5, "r²SCAN": 21.0, "PBEsol": 21.4, "LDA": 20.4}, {"member": "ZrO2", "note": "In every method the monoclinic cell lies 37 to 44% of the way from the pure phase to the tetragonal phase, so its permittivity can be far from an undistorted one's.", "r²SCAN+rVV10": 23.4, "r²SCAN": 23.2, "PBEsol": 23.9}], "agreement": {"margin": 0.2, "all methods": {"on_each_member's_sign": {"agree": 3, "disagree": 0}, "on_each_pair's_order": {"agree": 2, "disagree": 1}}, "r²SCAN against r²SCAN+rVV10": {"on_each_member's_sign": {"agree": 3, "disagree": 0}, "on_each_pair's_order": {"agree": 2, "disagree": 0, "too_close_to_tell": 1}, "mean_difference": 0.1, "mean_absolute_difference_as_percent_of_the_mean_size": 1.1, "mean_absolute_difference_in_changes_between_members_as_percent_of_their_mean_size": 24.1}, "PBEsol against r²SCAN+rVV10": {"on_each_member's_sign": {"agree": 3, "disagree": 0}, "on_each_pair's_order": {"agree": 2, "disagree": 0, "too_close_to_tell": 1}, "mean_difference": 0.667, "mean_absolute_difference_as_percent_of_the_mean_size": 3.1, "mean_absolute_difference_in_changes_between_members_as_percent_of_their_mean_size": 13.8}, "LDA against r²SCAN+rVV10": {"on_each_member's_sign": {"agree": 2, "disagree": 0}, "on_each_pair's_order": {"agree": 0, "disagree": 0, "too_close_to_tell": 1}, "mean_difference": 0.15, "mean_absolute_difference_as_percent_of_the_mean_size": 1.2, "mean_absolute_difference_in_changes_between_members_as_percent_of_their_mean_size": null}}}]}